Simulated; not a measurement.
{"molecule": "BiF2", "what": "The cross section and rate for the ionisation of bismuth difluoride by electrons, with its polarisability, in the gas", "formula": "BiF2", "about": "Each species is calculated as one molecule in vacuum, in its lowest form found. Molecules are chosen to fill series, and some have never been made.", "series": ["The ions of MF2, in the gas", "The ions of BiX2, in the gas", "The ions of BiFₙ, in the gas"], "method": {"structure": "The lowest form found of the neutral, a doublet, from starts that the learned potential OrbMol-v2 proposed. It was relaxed in ωB97X-D3(BJ), in PySCF.", "cross_section": "The binary-encounter-Bethe (BEB) model of Kim and Rudd (Phys. Rev. A 50, 3954), a formula with no fitted constant, on the binding and kinetic energies of Hartree–Fock orbitals from PySCF 2.15.1. Those are in def2-TZVP. The level with the largest share (92%) of the orbital that ωB97X-D3(BJ)'s ion lacks is moved to ωB97M-V's vertical ionisation energy, as is any that lies above that, and the others keep Hartree–Fock's energies, which are often too deep. The rates depend strongly on those levels, so they're rougher than the peak. It's the total over all the ions that a collision gives, but leaves out excitation followed by autoionisation. Orbitals of like energies are listed together. Atoms beyond Ne have that basis uncontracted, and SBKJC core potentials, after Huo and Kim (Chem. Phys. Lett. 319, 576). Ionisation from those cores is left out.", "on_G₀W₀'s_levels": "The same sum, on ωB97X-D3(BJ)'s orbitals in that basis, with their binding energies from PySCF's G₀W₀ (density-fitted, by analytic continuation), and with no level moved. Each estimates a band of the photoelectron spectrum, without spin–orbit coupling, though beyond about 20 eV a real band often breaks up into satellites. Levels that DFT puts deeper than 40 eV only keep DFT's energies, and are marked so. A level's make-up is Löwdin's, in the free atoms' orbitals. Each spin has levels of its own, which only roughly stand for the ion's multiplets.", "dipole_and_polarisability": "ωB97M-V without its VV10 term, in PySCF, with all electrons in x2c-TZVPPall and diffuse functions. The polarisability is the electronic part alone, from the dipole in small static fields."}, "checks_against_measurements": ["On 13 measured peak cross sections of main-group molecules (etchants, CO2 and halides of Si, Ga, Ge and Sn), BEB on Hartree–Fock's levels is off by a mean of 1.54 Å² (20.6%), and it misses the limits that were set beforehand (20% in values, 50% in their differences, and 85% of those with the right sign). Its mean signed error is -9.8%, and its largest is 3.71 Å². Its differences between related molecules are 38% off, and 10 of the 11 that are clearly not zero have the right sign. On those 13, BEB on G₀W₀'s levels is off by 22.7%, and misses the limits too. On 7 more (alcohols, oxides of nitrogen and C2H2), which are too few to judge, the two are off by 12.5% and 20.6%, or 16.1% and 19.5% with a rough value for SiMe4.", "The rates, and the cross sections away from the peak, aren't checked.", "On 240 measured photoelectron bands up to 20 eV, of 50 small closed-shell molecules with no metal (matched in order), G₀W₀ is off by a mean of 0.24 eV (1.6%) and at most 1.0 eV, which passes the limit of 3% that was set beforehand. On 58 measured first bands of closed shells, many with heavy atoms, G₀W₀ is off by a mean of 0.15 eV (1.3%) and at most 0.5 eV, which passes the limit of 3% that was set beforehand. Radicals' aren't checked.", "On 16 measured polarisabilities (of hydrides, halides, three metallocenes and OsO4), ωB97M-V is off by a mean of 0.31 Å³ (3.6%), which passes the limit of 6% that was set beforehand, as do its trends. It had no case like this one, so this counts as unchecked."], "vertical_ionisation_energy_eV": {"ωB97M-V": 8.84, "PBE0-D3(BJ)": 8.84, "r²SCAN-D4": 8.8, "B2GP-PLYP-D3(BJ)": 8.75, "CCSD(T)": 8.7}, "Hartree–Fock_orbitals_[binding_eV,kinetic_eV,electrons]": [[9.1, 17.4, 1, "moved to the ionisation energy"], [13.6, 49.0, 1], [14.4, 57.8, 1], [15.9, 83.4, 3], [16.4, 79.5, 3], [16.8, 75.7, 4], [20.8, 39.6, 1], [22.1, 31.8, 1], [41.0, 103.8, 4], [714.0, 1013.5, 4]], "BEB_cross_section_Å²": {"10 eV": 0.146, "12 eV": 0.393, "15 eV": 0.738, "20 eV": 1.7, "30 eV": 3.44, "50 eV": 5.03, "70 eV": 5.55, "100 eV": 5.63, "200 eV": 4.8, "500 eV": 3.01, "1000 eV": 1.88}, "its_peak": {"eV": 90, "Å²": 5.65}, "BEB_rate_coefficient_for_Maxwellian_electrons_m³_per_s": {"kT = 2 eV": {"value": 1.8e-16, "with_the_methods'_highest_and_lowest_ionisation_energies": [1.8e-16, 2e-16]}, "kT = 3 eV": {"value": 1.2e-15, "with_the_methods'_highest_and_lowest_ionisation_energies": [1.2e-15, 1.3e-15]}, "kT = 5 eV": {"value": 6.9e-15, "with_the_methods'_highest_and_lowest_ionisation_energies": [6.9e-15, 7.1e-15]}, "kT = 10 eV": {"value": 3.5e-14, "with_the_methods'_highest_and_lowest_ionisation_energies": [3.5e-14, 3.6e-14]}}, "on_G₀W₀'s_levels": {"G₀W₀_levels_[binding_eV,kinetic_eV,electrons,make-up]": [[8.7, 21.8, 1, "85% Bi 6p"], [12.9, 65.6, 1, "69% F 2p"], [13.3, 70.1, 1, "76% F 2p"], [13.7, 84.9, 3, "99% F 2p"], [14.1, 75.7, 1, "91% F 2p"], [14.1, 84.4, 1, "99% F 2p"], [14.5, 72.2, 3, "87% F 2p"], [15.0, 74.8, 2, "88% F 2p"], [19.4, 31.3, 1, "67% Bi 6s, 27% F 2p"], [20.2, 28.1, 1, "72% Bi 6s, 21% F 2p"], [35.0, 104.0, 4, "92% F 2s"], [672.5, 1012.9, 4, "100% F 1s", "DFT's"]], "BEB_cross_section_Å²": {"10 eV": 0.151, "12 eV": 0.38, "15 eV": 0.857, "20 eV": 2.19, "30 eV": 4.19, "50 eV": 5.96, "70 eV": 6.51, "100 eV": 6.56, "200 eV": 5.55, "500 eV": 3.45, "1000 eV": 2.15}, "its_peak": {"eV": 86, "Å²": 6.6}, "BEB_rate_coefficient_for_Maxwellian_electrons_m³_per_s": {"kT = 2 eV": 2e-16, "kT = 3 eV": 1.4e-15, "kT = 5 eV": 8.4e-15, "kT = 10 eV": 4.3e-14}, "agreement": "Its first level, at 8.70 eV, is 1% above ωB97M-V's vertical ionisation energy without its spin–orbit shift. Its peak is 17% above that on Hartree–Fock's levels, and its rate at kT = 3 eV is 16% above theirs."}, "in_ωB97M-V": {"dipole_moment_D": 4.37, "mean_polarisability_Å³": 6.2}, "atoms_in_ωB97X-D3(BJ)_Å": "Bi 0.000 0.000 0.000; F -1.981 -0.065 -0.316; F 0.395 -1.765 -0.869", "run_times": ["ωB97X-D3(BJ) relaxations of a neutral species, with its vibrations, and its single points in four functionals and with spin–orbit coupling, and its ions at that structure, its Hartree–Fock orbitals and its dipole in small fields, in PySCF (3 atoms): 202 s on 4 vCPUs (AMD EPYC).", "ωB97X-D3(BJ) single points of a neutral and its cation, with the neutral's Hartree–Fock orbitals and G0W0 levels, in PySCF (3 atoms): 25 s on 4 vCPUs (AMD EPYC)."]}